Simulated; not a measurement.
{"formula": "LuNiOsSi2", "space_group": "I-4m2", "property": "orbital make-up of the electronic states", "method": {"name": "r²SCAN, with Löwdin's projections of the states", "program": "our DFT code", "known_error": "In our tests on 61 crystals, our DFT code and VASP agreed within 0.05 eV on a centre and 1 point on a share nine times in ten, but another choice of orbitals often changes a share by 10 to 60% of itself, and typically moves a centre by 0.1 eV, or by 0.3 for an early metal's d and 0.7 for a metal's p."}, "notes": ["Our DFT code projects the states on free atoms' orbitals, made orthogonal by Löwdin's method, and our own script averages over energy, so counts and shares are approximate.", "A shell's centre is the mean energy of the middle 80% of its filled states, over all its element's atoms, and its marks are the means around their 10% and 90% points. Its count includes its share of the bonds, so a formally empty shell has one too.", "Energies are from the Fermi level, and states are counted down to −12 eV, or −17 for Lu 5d and Si 3p. A shell may have gaps between its marks, so its centre is a mean and needn't be a level. Weight in a distant band can pull a mark far out, and the centre too.", "Densities of states are of both spins, and are converged to about 5%, except beside narrow peaks and in dips. Those at the Fermi level are averaged over about 0.1 eV, so beside a steep edge they take in its tail.", "The rest of the states lies in shells that aren't named, such as most elements' outer s, or in no orbital, as between the atoms. Most metals' empty p shells aren't projected on, so their neighbours' counts and shares take in part of that weight.", "The d shell of Lu is wide enough to take in part of the neighbours' states, so its weight in the filled states and at the Fermi level can be too high.", "r²SCAN puts Lu's filled 4f levels too high, so their centre is too shallow.", "These states are calculated without spin–orbit coupling, which would split Lu 4f and Os 5d."], "values": {"filled_shells": {"Lu 5d": {"electrons_per_atom": 2.3, "centre_eV": -3.42, "lower_mark_eV": -9.0, "upper_mark_eV": -0.5}, "Lu 4f": {"electrons_per_atom": 14.0, "centre_eV": -5.01, "lower_mark_eV": -5.1, "upper_mark_eV": -4.9}, "Ni 3d": {"electrons_per_atom": 8.8, "centre_eV": -2.68, "lower_mark_eV": -4.3, "upper_mark_eV": -1.5}, "Os 5d": {"electrons_per_atom": 7.3, "centre_eV": -3.26, "lower_mark_eV": -6.1, "upper_mark_eV": -1.1}, "Si 3p": {"electrons_per_atom": 2.9, "centre_eV": -4.34, "lower_mark_eV": -7.3, "upper_mark_eV": -1.6}}, "states_at_the_fermi_level_per_eV_per_atom": 0.37, "mean_states_per_eV_per_atom_in_ranges_from_the_fermi_level": {"−1.5 to 0 eV": 0.48, "−0.3 to 0 eV": 0.33, "0 to 0.3 eV": 0.38, "0 to 1.5 eV": 0.48}, "shares_at_the_fermi_level_percent": {"Lu 5d": 28, "Os 5d": 26, "Si 3p": 18, "Ni 3d": 15, "the rest": 13}, "states_at_the_fermi_level_per_eV_per_atom_of_its_element": {"Lu 5d": 0.51, "Lu 4f": 0.003, "Ni 3d": 0.28, "Os 5d": 0.47, "Si 3p": 0.17}}, "structure": {"cell": {"a": 3.921, "c": 9.905}, "sites": [["Lu", "2a", 0, 0, 0], ["Ni", "2c", 0, 0.5, 0.25], ["Os", "2d", 0, 0.5, 0.75], ["Si", "4e", 0, 0, 0.3787]], "relaxed_in": "r²SCAN", "starting_structure": "a calculated one, made by putting other elements into a structure from the Materials Project or the Crystallography Open Database and relaxing it with the learned potential PET-OMat"}, "ground_state": {"method": "r²SCAN", "program": "our DFT code", "energy_above_hull_meV_per_atom": 2, "magnetic_order": "none"}, "notes_on_the_results": {"notes": ["Within 1.5 eV of the Fermi level the density of states, per eV and atom and averaged over about 0.1 eV, is highest (0.97) at the lower end of that range. Within 1.5 eV of the Fermi level it is lowest (0.30) at the upper end of that range."]}, "run_times": {"this_property": ["Our DFT code, r²SCAN single point with density of states (5 atoms, 10×10×10 k-mesh, 18×18×18 k-mesh for the density of states): 1.9 min on 4 vCPUs (Intel Xeon)."]}}